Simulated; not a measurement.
{"formula": "Na2AgHgF8", "space_group": "P-1", "property": "effective masses", "method": {"name": "r²SCAN without spin–orbit coupling or phonons, as the bare bands' conductivity masses, averaged over each edge's carriers at 300 K", "program": "The DFT code and BoltzTraP2 26.3.1"}, "notes": ["A carrier's mass is the harmonic mean over directions.", "The distance to the next band is the least at one k-point, among the states within 0.1 eV of the edge.", "A density-of-states mass is that of one band with both spins which would hold as many carriers.", "Spin–orbit coupling on its heavy atoms can change the masses markedly.", "The moments are held in their order, which a real crystal may have lost at 300 K. Another order, even of nearly the same energy, can halve or double a heavy mass.", "Values are capped at 50 mₑ. A heavier mass is only rough, and the interpolation's noise can make it far too light.", "Coordinates of k are in the reciprocal axes of the conventional cell.", "The remaining notes are on the crystal's structure and ground state.", "r²SCAN can choose the wrong magnetic order, or give one to a crystal that really has none."], "caution": "Some of these results are doubtful; see the notes after them.", "structure": {"cell": {"a": 3.948, "b": 5.366, "c": 7.906, "alpha": 82.2, "beta": 88.35, "gamma": 82.29}, "sites": [["Na", "2i", 0.4972, 0.4966, 0.7517], ["Ag", "1a", 0, 0, 0], ["Hg", "1b", 0, 0, 0.5], ["F", "2i", 0.0552, 0.2587, 0.2869], ["F", "2i", 0.0687, 0.2173, 0.79], ["F", "2i", 0.4067, 0.7653, 0.971], ["F", "2i", 0.4419, 0.7597, 0.4667]], "relaxed_in": "r²SCAN", "starting_structure": "a calculated one from the Alexandria database"}, "values": {"electron_mass_mₑ": 14, "electron_masses_by_direction_mₑ": {"at 32° from the normal to the bc plane": 7.1, "at 16° from [01−1]": 16, "at 13° from [111]": "over 50"}, "electron_density_of_states_mass_mₑ": 11, "effective_density_of_conduction_states_at_300_K_per_cm3": 9.2e+20, "conduction_bottom_at": "near k = (0.23, 0.32, 0.39)", "distance_to_the_next_conduction_band_of_its_spin_eV": 0.46, "distance_to_the_conduction_bottom_of_the_other_spin_eV": 0.49, "hole_mass_mₑ": 20, "hole_masses_by_direction_mₑ": {"at 3° from [1−10]": 9.2, "at 13° from [11−1]": 32, "at 25° from [111]": "over 50"}, "hole_density_of_states_mass_mₑ": 14, "effective_density_of_valence_states_at_300_K_per_cm3": 1.3e+21, "valence_top_at": "near k = (0.38, −0.13, 0.19)", "distance_to_the_next_valence_band_of_its_spin_eV": 0.6, "distance_to_the_valence_top_of_the_other_spin_eV": 0.62}, "ground_state": {"method": "r²SCAN", "program": "dft", "energy_above_hull_meV_per_atom": 17, "magnetic_order": "ferromagnetic", "kind_of_order_is_decided_in_this_method": false}, "notes_on_the_results": {"notes": ["Electrons, whose edge lies at a point near k = (0.23, 0.32, 0.39): 7.09 mₑ at 32° from the normal to the bc plane, 16.5 at 16° from [01−1] and 56 at 13° from [111], with a harmonic mean of 13.7. Their density-of-states mass, that of one band with both spins which would hold as many carriers as all their valleys do, is 11.0 mₑ. At the edge's own wavevector, the next band of its spin lies 0.53 eV higher. Among the states within 0.1 eV of the edge, that vertical distance falls to about 0.46 eV. The other spin's edge lies about 0.49 eV higher.", "Holes, whose edge lies at a point near k = (0.38, −0.13, 0.19): 9.17 mₑ at 3° from [1−10], 32.3 at 13° from [11−1] and 140 at 25° from [111], with a harmonic mean of 20.4. Their density-of-states mass, that of one band with both spins which would hold as many carriers as all their valleys do, is 13.8 mₑ. At the edge's own wavevector, the next band of its spin lies 0.87 eV lower. Among the states within 0.1 eV of the edge, that vertical distance falls to about 0.60 eV. The other spin's edge lies about 0.62 eV lower.", "HSE06 puts the valence top at zone-boundary point k = (0.5, 0, 0.5), so the holes' masses may differ from these.", "The gap of these bands, 0.95 eV, is well under HSE06's, 2.25, so their edges may be other states than the real ones, or have other shapes.", "The remaining notes are on the crystal's structure and ground state.", "The magnetic order is undecided, since the lowest states are too close to rank with confidence.", "At its size, the gap in r²SCAN is typically 20 to 40% too narrow, by our tests, and can be under half the real one."], "on_the_method": {"known_error": "We have no test on magnets or on bands as narrow as its electrons' and holes', whose masses depend strongly on the functional, and whose real carriers often hop as small polarons."}}, "run_times": {"this_property": ["r²SCAN single point with band energies, 5 runs (12 atoms, 240 k-points, spin-polarised): from 7 s (bands at 2 k-points) to 35 s (bands at 320 k-points) on 16 vCPUs, summing to 1.7 min.", "BoltzTraP2, band interpolation and Boltzmann transport (12 atoms, 4 bands, 454 irreducible k-points): 4 s on 4 vCPUs (AMD EPYC).", "Together these used 27 vCPU-minutes."]}}